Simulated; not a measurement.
{"formula": "Ba2MgPt2Sn3", "space_group": "Cm", "property": "plasma frequency and Fermi velocity", "method": {"name": "r²SCAN", "program": "The DFT code and BoltzTraP2 26.3.1", "known_error": "In our tests on 28 metals, its plasma frequencies missed the measured ones by 13% in the median and were mostly too high, most of all in the magnets Fe and FeSn, at 1.7 and 2.6 times the measured."}, "notes": ["BoltzTraP2 interpolated the bands from 706 irreducible k-points. The sums over the Fermi surface are at 300 K, without spin–orbit coupling. The plasma frequency is Drude's, unscreened. All electrons are taken to have one mean free path λ, which isn't calculated. Correlations that make electrons heavier are left out."], "values": {"plasma_frequency_eV": 3.05, "rms_fermi_velocity_1e5_m_per_s": 5.07, "resistivity_times_mean_free_path_1e-16_ohm_m2": 29.3, "lowest_plasma_frequency_eV": 2.36, "highest_plasma_frequency_eV": 3.97, "resistivity_times_mean_free_path_along_best_axis_1e-16_ohm_m2": 17.2, "resistivity_times_mean_free_path_along_worst_axis_1e-16_ohm_m2": 56.5}, "structure": {"cell": {"a": 12.565, "b": 4.465, "c": 7.736, "beta": 90.05}, "sites": [["Ba", "2a", 0, 0, 0], ["Ba", "2a", 0.1053, 0, 0.5029], ["Mg", "2a", 0.3665, 0, 0.3083], ["Pt", "2a", 0.2757, 0, 0.9926], ["Pt", "2a", 0.834, 0, 0.5011], ["Sn", "2a", 0.3922, 0, 0.689], ["Sn", "2a", 0.7174, 0, 0.8039], ["Sn", "2a", 0.7187, 0, 0.1952]], "relaxed_in": "r²SCAN", "starting_structure": "a calculated one from the Open Quantum Materials Database"}, "ground_state": {"method": "r²SCAN", "program": "dft", "energy_above_hull_meV_per_atom": 44, "magnetic_order": "none"}, "notes_on_the_results": {"notes": ["The plasma frequency is 3.97 eV along b, 2.56 at 19° from the normal to the bc plane and 2.36 at 19° from c, with a root mean square of 3.05. On their own k-mesh, these sums have 0.38 states per eV and atom at the Fermi level.", "The resistivity times λ is 17.2 × 10⁻¹⁶ Ω m² along b, 37.6 at 3° from the normal to the bc plane and 56.5 at 3° from c, with a harmonic mean of 29.3."]}, "run_times": {"this_property": ["r²SCAN single point with band energies, 5 runs (8 atoms, 225 k-points): from 16 s (bands at 112 k-points) to 33 s (bands at 706 k-points) on 16 vCPUs (AMD EPYC), summing to 2.2 min.", "BoltzTraP2, band interpolation and Boltzmann transport, 3 runs (8 atoms, 5 bands): from 3 s (112 irreducible k-points) to 5 s (706 irreducible k-points) on 4 vCPUs (AMD EPYC), summing to 12 s.", "Together these used 37 vCPU-minutes."]}}